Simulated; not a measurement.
{"formula": "Mg5CoO6", "space_group": "C2/m", "property": "phonon spectrum", "method": {"name": "harmonic phonons by finite displacements in r²SCAN+U", "program": "The DFT code for the forces and phonopy 4.13 for the interpolation, with our own scripts for the force constants and sums", "known_error": "In our tests of r²SCAN on magnetic insulators, mostly with a U, the highest optical frequency at Γ, without any longitudinal shift, was typically 1% from the measured one and at worst 35% (17 crystals), and the entropy, which lacks the spins' part, up to 22% too low (4)."}, "notes": ["The force constants are from frozen waves at 6 distinct wavevectors, on a superlattice that is at least 10 Å across.", "The LO–TO splitting is from Born charges and ε∞ found by perturbation theory with PBEsol+U, on the crystal as relaxed in PBEsol+U, with a U of 3.32 eV on Co, so the longitudinal modes and the highest frequency are less sure than the rest.", "The optical frequencies at Γ are without the shift of the longitudinal modes.", "The sums over the modes are given whether or not the crystal survives to each temperature, and leave out anharmonicity, thermal expansion and the spins' part.", "An instability between the calculated wavevectors could be missed, as could a weak one to a uniform strain.", "The Debye temperature is that of a Debye spectrum with the same mean frequency, and can lie far from the usual one, which rests on the sound waves.", "The dispersion's lines are in the reciprocal axes of the conventional cell, and run from Γ up to the wave that doubles the primitive cell. A point with * is interpolated, which is least sure for the lowest branches, and can make a real mode imaginary. At ζ = 0 the longitudinal modes have their shift for that direction.", "Wavevectors q are in the reciprocal axes of the conventional cell. After ≡ comes the shortest equivalent one.", "The remaining notes are on the crystal's structure and ground state.", "In our tests on oxides, the gap in r²SCAN with a U missed measured ones by 0.5 eV on average, and was about as often too wide as too narrow.", "r²SCAN+U can choose the wrong magnetic order, or give one to a crystal that really has none."], "values": {"has_imaginary_modes": false, "highest_frequency_cm-1": 678, "optical_frequencies_at_gamma_cm-1": [217, 236, 237, 278, 285, 301, 306, 343, 346, 351, 357, 375, 386, 387, 387, 395, 397, 403, 404, 407, 407, 423, 432, 462, 474, 494, 497, 509, 512, 520, 526, 528, 578], "highest_longitudinal_frequency_at_gamma_cm-1": 677, "frequencies_at_zone_boundary_cm-1": {"q = (0, 0, 1/2)": [153, 158, 173, 175, 214, 266, 279, 286, 300, 321, 321, 336, 359, 363, 379, 380, 383, 385, 393, 397, 399, 402, 406, 409, 423, 428, 476, 476, 481, 492, 515, 516, 522, 532, 648, 677], "q = (1, 0, 0) ≡ (0, 1, 0)": [162, 183, 187, 211, 219, 249, 269, 282, 282, 297, 305, 318, 336, 346, 351, 360, 360, 372, 384, 405, 410, 411, 417, 428, 429, 444, 445, 462, 476, 514, 523, 524, 543, 576, 626, 660], "q = (1/2, 1/2, 0)": [174, 184, 200, 201, 221, 269, 275, 276, 294, 306, 318, 337, 337, 341, 375, 381, 391, 399, 400, 401, 406, 411, 416, 421, 424, 434, 440, 448, 464, 467, 529, 538, 546, 562, 620, 650], "q = (1/2, 1/2, 1/2)": [176, 190, 205, 222, 236, 257, 264, 276, 278, 282, 297, 307, 346, 350, 351, 360, 371, 393, 395, 400, 403, 406, 408, 415, 415, 443, 446, 447, 458, 511, 538, 554, 566, 581, 601, 631], "q = (1, 0, 1/2) ≡ (0, 1, 1/2)": [187, 199, 203, 244, 248, 257, 268, 272, 277, 278, 305, 322, 362, 374, 376, 386, 392, 393, 393, 399, 405, 410, 411, 423, 430, 434, 435, 437, 439, 449, 542, 557, 569, 579, 602, 608]}, "dispersion_cm-1": {"(ζ, 0, 0)": {"ζ = 0": [0, 0, 0, 219, 236, 237, 278, 285, 301, 306, 343, 346, 351, 357, 375, 386, 387, 395, 396, 403, 404, 404, 407, 423, 432, 462, 474, 494, 497, 509, 512, 519, 526, 528, 578, 674], "ζ = 1/2*": [164, 165, 195, 226, 230, 256, 270, 276, 293, 307, 322, 330, 344, 375, 376, 381, 388, 392, 397, 400, 402, 408, 409, 413, 425, 432, 434, 444, 479, 483, 519, 522, 553, 590, 594, 660], "ζ = 1": [162, 183, 187, 211, 219, 249, 269, 282, 282, 297, 305, 318, 336, 346, 351, 360, 360, 372, 384, 405, 410, 411, 417, 428, 429, 444, 445, 462, 476, 514, 523, 524, 543, 576, 626, 660]}, "(0, ζ, 0)": {"ζ = 0": [0, 0, 0, 217, 236, 237, 278, 285, 301, 306, 343, 346, 351, 357, 375, 387, 387, 393, 395, 397, 403, 407, 407, 423, 432, 462, 474, 494, 497, 508, 512, 520, 526, 528, 578, 675], "ζ = 1/2*": [89, 106, 160, 213, 232, 244, 271, 278, 300, 300, 324, 328, 349, 357, 361, 369, 373, 385, 388, 397, 401, 404, 406, 430, 439, 453, 468, 474, 492, 497, 500, 531, 550, 569, 585, 672], "ζ = 1": [162, 183, 187, 211, 219, 249, 269, 282, 282, 297, 305, 318, 336, 346, 351, 360, 360, 372, 384, 405, 410, 411, 417, 428, 429, 444, 445, 462, 476, 514, 523, 524, 543, 576, 626, 660]}, "(0, 0, ζ)": {"ζ = 0": [0, 0, 0, 217, 236, 237, 278, 285, 301, 306, 343, 346, 351, 357, 375, 386, 387, 388, 395, 403, 404, 407, 407, 423, 432, 462, 474, 493, 497, 509, 512, 519, 526, 528, 578, 676], "ζ = 1/4*": [87, 87, 155, 212, 219, 238, 273, 273, 304, 311, 321, 354, 362, 363, 367, 385, 392, 393, 397, 401, 404, 404, 414, 422, 423, 443, 472, 472, 487, 494, 514, 515, 525, 533, 620, 678], "ζ = 1/2": [153, 158, 173, 175, 214, 266, 279, 286, 300, 321, 321, 336, 359, 363, 379, 380, 383, 385, 393, 397, 399, 402, 406, 409, 423, 428, 476, 476, 481, 492, 515, 516, 522, 532, 648, 677]}}, "density_of_states": {"bin_width_cm-1": 40, "percent_of_modes": [0, 0, 1, 2, 5, 6, 8, 10, 6, 17, 18, 9, 3, 6, 4, 3, 2]}, "mean_frequency_cm-1": 383, "mean_frequency_by_element_cm-1": {"Mg": 347, "Co": 221, "O": 440}, "debye_temperature_of_the_mean_frequency_K": 735, "widest_gap_cm-1": 0, "zero_point_energy_meV_per_atom": 71.3, "vibrational_free_energy_meV_per_atom": {"50 K": 71, "100 K": 71, "200 K": 66, "298 K": 54, "600 K": -16, "1000 K": -165}, "vibrational_entropy_J_per_K_mol_atoms": {"50 K": 0.2, "100 K": 1.7, "200 K": 8.0, "298 K": 14.6, "600 K": 29.5, "1000 K": 41.6}, "isochoric_heat_capacity_J_per_K_mol_atoms": {"50 K": 0.7, "100 K": 4.6, "200 K": 13.9, "298 K": 18.7, "600 K": 23.1, "1000 K": 24.3}, "isochoric_specific_heat_at_298_K_J_per_g_K": 0.813, "mean_on_site_force_constant_N_per_m": {"Mg": 187, "Co": 194, "O": 193}, "rms_displacement_along_one_axis_at_298_K_Å": {"Mg": 0.064, "Co": 0.06, "O": 0.064}, "rms_displacement_along_one_axis_at_0_K_Å": {"Mg": 0.047, "Co": 0.038, "O": 0.051}, "rms_displacement_by_axis_at_298_K_Å": {"Mg": {"a": 0.064, "b": 0.064, "c": 0.064}, "Co": {"a": 0.062, "b": 0.059, "c": 0.06}, "O": {"a": 0.064, "b": 0.064, "c": 0.064}}}, "structure": {"cell": {"a": 5.159, "b": 8.944, "c": 5.165, "beta": 109.53}, "sites": [["Mg", "2a", 0, 0, 0], ["Mg", "4g", 0, 0.3346, 0], ["Mg", "4h", 0, 0.1674, 0.5], ["Co", "2d", 0, 0.5, 0.5], ["O", "4i", 0.2467, 0, 0.7537], ["O", "8j", 0.2473, 0.1688, 0.2478]], "relaxed_in": "r²SCAN+U (U = 2.3 eV on Co)", "starting_structure": "a calculated one from the Alexandria database"}, "ground_state": {"method": "r²SCAN+U", "program": "dft", "energy_above_hull_meV_per_atom": 2, "magnetic_order": "antiferromagnetic"}, "notes_on_the_results": {"notes": ["The zone's boundary is listed only where a wave doubles the cell. The softest mode there has 60% of its kinetic energy on Co, 24% on Mg and 15% on O, and moves the atoms mostly along a. Co moves furthest.", "The spectrum has no gap wider than 6 cm⁻¹.", "The forces are those of its calculated antiferromagnetic order at 0 K."]}, "run_times": {"this_property": ["r²SCAN+U single point, 100 runs (spin-polarised): from 14 s (24 atoms, 96 k-points) to 95 s (48 atoms, 48 k-points) on 16 vCPUs, summing to 74 min.", "PBEsol+U single point, 4 runs (24 atoms, spin-polarised): from 11 s (30 k-points, light settings) to 15 s (45 k-points) on 4 vCPUs (AMD EPYC), summing to 53 s.", "PBEsol+U single point (24 atoms, 196 k-points, spin-polarised): 18 s on 16 vCPUs (AMD EPYC).", "PBEsol+U search for the lowest filling of the orbitals, 2 runs (24 atoms, 12 k-points, spin-polarised, light settings): 8 to 50 s each on 4 vCPUs (AMD EPYC).", "PBEsol+U relaxation (24 atoms, 45 k-points, spin-polarised, 5 steps): 12 s on 16 vCPUs (AMD EPYC).", "PBEsol+U single point with band energies, 2 runs (24 atoms, 196 k-points, spin-polarised): 21 s (bands at 15 k-points) and 24 s (bands at 80 k-points) on 16 vCPUs (AMD EPYC).", "PBEsol+U DFPT permittivity and Born charges with their ground state (24 atoms, 75 k-points, further k-points of its own for the field's response, spin-polarised): 2.1 min on 16 vCPUs (AMD EPYC).", "phonopy, phonon spectrum and thermal properties from given force constants (12 atoms): 9 s on 4 vCPUs (AMD EPYC).", "phonopy, phonon density of states from given force constants (12 atoms): 5 s on 4 vCPUs (AMD EPYC).", "phonopy, phonon dispersion from given force constants (12 atoms): 2 s on 4 vCPUs (AMD EPYC).", "Together these used 21 vCPU-hours."]}}